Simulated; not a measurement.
{"formula": "Ac4PdO7", "space_group": "C2/m", "property": "relaxed structure and formation energy", "method": {"name": "r²SCAN", "program": "dft", "known_error": "On oxides and halides in our tests, it missed measured formation enthalpies by 0.07 eV per atom and volumes by 1% on average."}, "notes": ["A learned potential took the relaxation's first steps, and DFT finished it. No distortion of lower symmetry was looked for, except any that an order of spins or orbitals brings, so the crystal may be unstable against one.", "The values with spin–orbit coupling rest on a further run, with no atom moved. All the others leave it out.", "The hull is built from a list of measured and predicted phases of these elements, in the same method. Most of those were relaxed by a learned potential and then loosely by DFT, which in a few left the potential's cell as it was.", "In our tests the cohesive energies of 22 transition metals missed by 0.4 eV per atom on average, and a compound carries its elements' errors in proportion.", "A label such as Ac1 counts that element's sites, in the structure's order.", "The formation energy is relative to fcc Pd (ferromagnetic in r²SCAN, unlike the real metal; the moments lower that metal by about 10 meV per Pd atom), fcc Ac and O₂ molecules.", "Actinium has no stable isotope, so this crystal is radioactive."], "caution": "Some of these results are doubtful; see the notes after them.", "structure": {"cell": {"a": 13.926, "b": 4.163, "c": 9.623, "beta": 132.91}, "sites": [["Pd", "2a", 0, 0, 0], ["Ac", "4i", 0.2539, 0, 0.8454], ["Ac", "4i", 0.4173, 0, 0.6183], ["O", "2b", 0, 0.5, 0], ["O", "4i", 0.0855, 0, 0.8924], ["O", "4i", 0.2049, 0, 0.556], ["O", "4i", 0.3683, 0, 0.3036]], "relaxed_in": "r²SCAN", "before_relaxation": {"source": "a calculated one from the Alexandria database", "space_group": "C2/m", "cell": {"a": 13.922, "b": 4.187, "c": 9.703, "beta": 132.78}, "sites": [["Pd", "2a", 0, 0, 0], ["Ac", "4i", 0.2529, 0, 0.8432], ["Ac", "4i", 0.4166, 0, 0.6159], ["O", "2b", 0, 0.5, 0], ["O", "4i", 0.0878, 0, 0.8932], ["O", "4i", 0.2041, 0, 0.5549], ["O", "4i", 0.3688, 0, 0.3062]]}}, "values": {"formation_energy_eV_per_atom": -3.14, "energy_above_hull_meV_per_atom": 0, "cohesive_energy_eV_per_atom": 6.31, "band_gap_eV": 0.55, "gap_is_direct": false, "least_direct_gap_eV": 0.93, "density_g_per_cm3": 9.16, "volume_Å3_per_atom": 17.03, "magnetic_order": "none", "formation_energy_with_spin_orbit_eV_per_atom": -3.136, "band_gap_with_spin_orbit_eV": 0.54, "least_direct_gap_with_spin_orbit_eV": 0.9, "dimensions_of_bonding": 3, "is_polar": false, "nearest_neighbours_Å": {"Pd–O": 2.04, "Ac–O": 2.37}, "neighbours": {"Pd": "4 O (2 at 2.04 and 2 at 2.08 Å) and 4 Ac at 3.37 Å [PdO₄ square]", "Ac1": "7 O at 2.37 to 2.83 Å and 2 Pd at 3.37 Å [1 more O at 3.52 Å]", "Ac2": "8 O at 2.48 to 3.01 Å [AcO₈ cube]", "O1": "2 Pd at 2.08 Å (180° apart) and 4 Ac (2 at 2.65 and 2 at 3.01 Å)", "O2": "1 Pd at 2.04 Å and 5 Ac (1 at 2.67, 2 at 2.83 and 2 at 2.89 Å)", "O3": "4 Ac (1 at 2.37, 2 at 2.48 and 1 at 2.59 Å)", "O4": "4 Ac (2 at 2.44, 1 at 2.54 and 1 at 2.61 Å)"}, "shortest_distances_of_other_pairs_Å": {"Ac–Ac": 3.69}, "lowest_mixture_of_other_formulas": [{"formula": "Ac2O3", "space_group": "P-3m1", "share_of_atoms": 0.625, "formation_energy_eV_per_atom": -3.6, "structure_is_from": "the Materials Project"}, {"formula": "Ac2Pd2O5", "space_group": "P4_2/m", "share_of_atoms": 0.375, "formation_energy_eV_per_atom": -2.362, "structure_is_by_analogy": true}], "energy_above_that_mixture_meV_per_atom": -4}, "notes_on_the_results": {"notes": ["With a gap as narrow as this crystal's, r²SCAN can put the wrong valley lowest, as it does in Ge.", "Through its 4 O, Pd shares edges with 8 Ac, and corners with 2 Pd (Pd–O–Pd 180°) and 2 Ac. Through its 7 O, Ac1 shares a face with 1 Ac, edges with 2 Pd and 9 Ac, and corners with 1 Pd and 3 Ac. Through its 8 O, Ac2 shares a face with 1 Ac, edges with 2 Pd and 10 Ac, and corners with 3 Ac.", "Another structure of this formula, one built by analogy with a form of Sm₄PdO₇, in space group P-1, lies 2 meV per atom below the crystal, which counts as a tie, and has nearly the same volume.", "The relaxed crystal is itself among the listed phases, one from Alexandria.", "No moments survive from a start with parallel spins.", "The band gap is indirect, from a point near k = (0.11, 0.48, 0) to the zone-boundary point k = (1, 0, −0.5). The least direct gap lies at the zone-boundary point k = (1, 0, −0.5). Here k is in the reciprocal axes of the conventional cell.", "In our tests on compounds of Rh, Ir, Pd, Pt or Au with oxygen or a halogen, so narrow a gap in r²SCAN was typically 45 to 65% narrower than HSE06's, which may itself be too wide."]}, "run_times": {"relaxation_and_ground_state": ["The learned potential PET-MAD, first guess at the structure, which DFT may not use (12 atoms): 16 s on 4 vCPUs (AMD EPYC).", "r²SCAN single point, 3 runs (12 atoms): from 16 s (72 k-points) to 41 s (48 k-points, spin-polarised) on 4 vCPUs (AMD EPYC), summing to 82 s.", "r²SCAN relaxation (12 atoms, 108 k-points, 12 steps): 72 s on 16 vCPUs (AMD EPYC).", "r²SCAN single point with band energies (12 atoms, 120 k-points, bands at 183 k-points): 17 s on 16 vCPUs (AMD EPYC).", "r²SCAN single point with band energies (12 atoms, 120 k-points, bands at 28 k-points): 31 s on 4 vCPUs (AMD EPYC).", "r²SCAN+SOC single point with band energies (12 atoms, 72 k-points, bands at 12 k-points): 63 s on 16 vCPUs (AMD EPYC).", "Together these used 49 vCPU-minutes."]}}